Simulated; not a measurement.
{"material": "an amorphous solid of 70.5% SiO₂, 10.4% CaO, 13.2% Na₂O, 5.9% MgO by moles", "nominal_atomic_percent": {"Ca": 3.65, "Mg": 2.09, "Na": 9.31, "O": 60.1, "Si": 24.85}, "how_its_cells_were_made": "The learned potential PET-MAD-S 1.6 cooled 6 melts of about 100 atoms (starting temperature 3700 to 4100 K) at 81 to 90 K/ps, with its pressure corrected to DFT's, to 45% of their starting temperature, and then to 300 K in a few ps. VASP, in r²SCAN+rVV10 without spin, then relaxed each glass's atoms and volume at 0 K. Springs kept the hot anions from pairing. So fast a quench leaves more disorder than a real glass has, and the composition may really crystallise or unmix.", "cell": "Number 2 of 6. One cell's values scatter about the glass's.", "atoms_in_the_cell": {"Ca": 4, "Mg": 2, "Na": 8, "O": 60, "Si": 25}, "structure": {"method": "A learned potential's quench, last relaxed in r²SCAN+rVV10 by our DFT code.", "cubic_cell_side_angstrom": 11.105, "positions_angstrom": {"Ca": [[1.34, 6.42, 5.38], [5.79, 10.05, 8.19], [10.13, 4.72, 0.39], [3.87, 7.56, 7.4]], "Mg": [[7.75, 9.23, 0.39], [3.68, 10.17, 2.72]], "Na": [[6.35, 9.11, 3.35], [9.0, 9.82, 8.3], [1.3, 7.38, 9.31], [4.53, 7.8, 0.95], [1.69, 3.31, 9.62], [1.33, 1.4, 4.74], [5.2, 2.51, 2.74], [10.03, 8.63, 3.23]], "O": [[5.94, 1.71, 5.41], [0.51, 8.1, 0.48], [8.33, 9.95, 2.1], [9.84, 0.69, 3.17], [4.1, 3.52, 4.84], [3.01, 3.36, 1.79], [1.79, 10.14, 10.95], [10.35, 4.35, 8.08], [3.45, 1.1, 5.77], [5.66, 5.7, 10.61], [6.77, 7.81, 1.36], [6.1, 3.52, 9.49], [2.86, 5.39, 3.32], [3.59, 7.14, 9.64], [3.94, 9.87, 7.07], [4.58, 2.89, 7.39], [5.68, 1.19, 0.31], [1.75, 0.64, 8.82], [10.33, 0.48, 0.52], [8.27, 1.59, 10.64], [3.33, 5.64, 0.67], [0.11, 10.4, 7.15], [9.26, 8.83, 10.35], [7.91, 6.35, 3.25], [6.7, 3.4, 0.8], [7.84, 5.43, 0.72], [6.99, 6.45, 5.65], [2.46, 1.56, 0.02], [10.46, 6.4, 10.11], [10.16, 0.69, 9.01], [9.41, 7.26, 1.38], [8.52, 1.77, 5.52], [8.32, 4.37, 9.81], [4.08, 10.89, 9.97], [8.22, 6.17, 7.93], [6.52, 10.09, 10.29], [1.36, 4.47, 6.48], [3.35, 0.94, 2.54], [1.94, 10.22, 5.35], [10.12, 3.76, 5.54], [11.09, 8.41, 5.16], [7.47, 10.97, 4.26], [7.65, 4.1, 4.57], [8.03, 3.73, 7.18], [7.53, 1.42, 2.13], [7.31, 10.96, 6.94], [10.74, 2.82, 10.5], [3.63, 6.16, 5.61], [2.66, 8.69, 1.97], [5.01, 9.98, 1.34], [1.64, 8.09, 7.08], [3.71, 4.52, 9.27], [4.45, 10.02, 4.46], [0.53, 10.15, 2.2], [6.16, 7.91, 7.68], [5.62, 5.36, 7.62], [0.87, 4.98, 1.58], [5.49, 5.38, 3.75], [0.91, 1.7, 2.22], [0.36, 2.04, 7.1]], "Si": [[0.06, 3.68, 6.82], [4.52, 2.32, 5.88], [3.55, 10.52, 5.67], [7.27, 0.74, 5.64], [2.41, 4.89, 1.81], [7.87, 6.72, 1.65], [2.45, 1.86, 1.64], [2.53, 0.23, 10.19], [1.42, 9.22, 1.15], [8.29, 0.2, 2.89], [0.9, 9.23, 6.19], [4.02, 5.14, 4.47], [5.06, 4.04, 8.41], [10.94, 0.49, 1.99], [8.77, 4.68, 8.3], [6.87, 4.53, 10.69], [0.33, 0.66, 8.0], [9.89, 1.5, 10.43], [4.05, 5.78, 10.31], [7.1, 1.87, 0.61], [6.76, 6.51, 7.27], [7.0, 5.56, 4.32], [10.13, 7.67, 11.01], [8.56, 3.35, 5.69], [5.31, 10.75, 11.1]]}}, "density": {"method": "The volume that VASP's r²SCAN+rVV10 gave after the learned potential's quench.", "known_error": "It was 4% from the measured density (root mean square) in 45 oxide glasses and dense films.", "g_per_cm3": 2.49}, "thermal_conductivity": {"method": "Calculated by the harmonic theory of Allen and Feldman, in r²SCAN+rVV10 without spin, by our plane-wave PAW DFT code. That relaxed the cell's atoms again at its volume, to 0.003 eV/Å, and found its force constants by perturbation theory, at 500 eV and Γ. They were interpolated to 4×4×4 wavevectors, with the long-ranged forces of the Born charges. A mode's diffusivity sums its couplings to the others by the heat flux, and we gave that sum's delta function a Gaussian's standard deviation of 1.4 meV, which is four spacings of the lower half of the modes. The modes have Bose–Einstein statistics, and the structure is frozen at every temperature. Anharmonicity, the long free paths of sound waves, any electrons' heat and a film's interfaces are left out.", "known_error": "It usually reads low, and it failed its check on films. For about 55 bulk oxide glasses at room temperature, it gave a median 0.8 of the measured value, and 0.65 to 1.1 for eight in ten. About a quarter of those were measured as diffusivities, which we multiplied by our own heat capacities. For 19 oxide and nitride films the median was 0.8 too, but that range was 0.5 to 1.6, and it predicted the changes between one laboratory's films no better than assuming none. In–Zn and In–Ga–Zn oxides read 0.45 to 0.75, and no oxide of Hf or Zr could be checked. Other temperatures are nearly unchecked, and the cold values can be much lower still, as Si₃N₄'s was at 100 K.", "at_300_k_w_per_m_k": 0.815, "along_x_y_and_z_at_300_k_w_per_m_k": [0.881, 0.763, 0.8], "by_temperature_w_per_m_k": {"100 K": 0.437, "150 K": 0.588, "200 K": 0.69, "250 K": 0.761, "300 K": 0.815, "400 K": 0.888, "500 K": 0.934, "600 K": 0.964}}, "dielectric_response": {"method": "Perturbation theory in r²SCAN+rVV10 by our DFT code, on a shifted 2×2×2 mesh, with the ions' part from the harmonic modes at Γ. One soft mode can dominate that part in a cell.", "known_error": "These weren't themselves checked against measurements. In 356 oxide cells both constants were a median 2% above those of a method in VASP, whose static constant erred by about 25% against measured oxides. That one was 1.6 to 1.8 times too high for five of nine films with much La or Zr, and only 0.4 to 0.6 of the four highest measured constants, those of Nb₂O₅, SrTa₂O₆, LaLuO₃ and a bismuth borate.", "electronic_dielectric_constant": 2.34, "static_dielectric_constant": 6.1, "mean_born_charges_e": {"Ca": 2.25, "Mg": 1.86, "Na": 1.12, "O": -1.65, "Si": 3.1}}, "run_times": ["r²SCAN+rVV10 relaxation, perturbation theory with a field and Allen–Feldman sums in our DFT code (99 atoms): 439 s on 16 vCPUs (AMD EPYC)."]}